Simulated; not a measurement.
{"reaction": "Al(NH2)2(NMe2) → Al(NH2)(NMe2) + NH2", "what": "Loss of NH2 from diamido(dimethylamido)aluminium as a radical, in the gas", "ligands": {"NH2": "amido", "NMe2": "dimethylamido"}, "about": "Each species is calculated as one uncharged molecule in vacuum, in its lowest form found, whatever its form in a real solid, liquid or vapour. Molecules are chosen to fill series, and some have never been made.", "series": ["Loss of NH2 from M(NH2)2(NMe2) as a radical, in the gas", "Loss of X from Al(NMe2)X2 as a radical, in the gas", "Loss of NH2 from Al(NH2)2Z as a radical, in the gas", "Loss of NH2 from Al(NH2)ₙ(NMe2)₃₋ₙ as a radical, in the gas"], "method": {"program": "The DFT code, in Gaussian basis sets, with all electrons and scalar relativity (X2C).", "structures": "Shapes, conformers and spins were searched with the learned potential OrbMol-v2. The lowest few of each spin were then relaxed in PBE0-D3(BJ), which also gave the harmonic vibrations. That used x2c-TZVPPall on C and H, and the energies' basis on other atoms.", "energies": "Single points on those structures, each with a search for lower electronic states, in x2c-TZVPPall (quadruple zeta from K on) with added diffuse functions, and with no counterpoise correction. Open shells are unrestricted, and so is a singlet where that lowers it. Each species has the spin that is lowest in ωB97M-V, which is the main method. ωB97M(2) is a double hybrid.", "CCSD(T)": "On restricted Hartree–Fock orbitals, in x2c-TZVPPall, plus MP2's change on going to x2c-QZVPPall with added diffuse functions. Hf to Hg instead have cc-pwCVTZ-PP and cc-pwCVQZ-PP, with core potentials. The valence is correlated, with any shells just under it, and the rest is frozen. It isn't extrapolated to a complete basis.", "thermal_terms": "An ideal gas at 1 bar, of rigid rotors with PBE0-D3(BJ)'s unscaled harmonic vibrations. The entropy of modes under about 100 cm⁻¹ is damped by Grimme's formula. Only one conformer counts, so entropies and free energies of floppy molecules are rough. All the methods share these terms, and the spin–orbit shift.", "charges_and_bond_orders": "Intrinsic charges and spin populations come from the DFT code's own form of intrinsic atomic orbitals, and bond orders are Wiberg–Mayer indices in similar orbitals.", "spin_orbit_coupling": "Only degenerate radicals' first-order lowering is counted, from their PBE0 orbitals, or for a free atom from the DFT code's built-in PBE atom."}, "check_against_measurements": "This reaction counts as unchecked, as the check had too few cases like it. On 36 measured main-group bond enthalpies (nearly all to H, halogens or alkyls, and none of them to Ga or In), ωB97M-V is off by a mean of 10 kJ/mol (3.1%), and passes the marks that were set beforehand.", "check_of_the_search": "Of 139 random reactions that were searched again, with 2.5 times the effort and other random starts, 0 of 263 species and 2 of 32 saddles came out over 4 kJ/mol lower. The largest fall in a barrier was 41 kJ/mol (13%). The reaction enthalpies moved by a mean of 0.1 kJ/mol (0.04%). That leaves out 1 whose repeat hadn't ended.", "products_less_reactants": {"enthalpy_at_298_K_kJ_per_mol": {"ωB97M-V": 458.9, "PBE0-D3(BJ)": 426.8, "r²SCAN-D4": 420.9, "ωB97M(2)": 448.2, "CCSD(T)": 444.9}, "agreement": "The 5 values agree on its sign. They span 38 kJ/mol, or 8% of ωB97M-V's.", "its_parts_kJ_per_mol": {"ωB97M-V electronic energy": 473.1, "spin–orbit shift": 0.0, "PBE0-D3(BJ) zero-point energy": -18.4, "heating to 298 K": 4.2}, "PBE0-D3(BJ)_entropy_at_298_K_J_per_mol_K": 160, "ωB97M-V_Gibbs_energy_at_1_bar_kJ_per_mol": {"298 K": 411, "500 K": 379, "700 K": 347}, "D3(BJ)_dispersion's_part_of_PBE0's_value_kJ_per_mol": 4.6}, "the_broken_bond_in_PBE0-D3(BJ)": {"ligand": "NH2", "distances_Å": {"Al–N": 1.771}, "bond_order": 0.89, "relaxed_force_constant_N_per_m": 384, "ligand's_intrinsic_charge_e": -0.43, "ligand's_Bader_charge_e": -0.82, "electronic_energy_to_part_the_unrelaxed_fragments_kJ_per_mol": 444, "their_relaxation_afterwards_kJ_per_mol": {"the rest": -1, "the ligand": -4}}, "ceilings_on_the_rate": {"method": "A rough ceiling, as no path was searched: the equilibrium constant, times the rate at which the two products would rejoin if every collision of hard spheres 5 Å across did so, and at most kT/h. A barrier to rejoining, a change of spin or the need to line up makes the real rate lower, perhaps by powers of ten. It's the forward rate alone, in the high-pressure limit, so a small molecule at a reactor's pressure can be far slower, and a surface far faster. The rates aren't checked against measurements, and an error of 10 kJ/mol changes one 8-fold at 300 °C. The methods share their entropies, whose error can be tenfold too, and isn't in the spread.", "200 °C": {"log10_of_the_rate_per_s": {"ωB97M-V": -32.3, "PBE0-D3(BJ)": -28.7, "r²SCAN-D4": -28.1, "ωB97M(2)": -31.1, "CCSD(T)": -30.7}, "spread_across_methods_in_powers_of_ten": 4.2, "in_ωB97M-V": {"set_by": "the products' parting", "ΔH_kJ_per_mol": 458, "log10_of_the_prefactor_of_exp(−ΔH/RT)_per_s": 18.3}}, "300 °C": {"log10_of_the_rate_per_s": {"ωB97M-V": -23.5, "PBE0-D3(BJ)": -20.6, "r²SCAN-D4": -20.0, "ωB97M(2)": -22.5, "CCSD(T)": -22.2}, "spread_across_methods_in_powers_of_ten": 3.5, "in_ωB97M-V": {"set_by": "the products' parting", "ΔH_kJ_per_mol": 457, "log10_of_the_prefactor_of_exp(−ΔH/RT)_per_s": 18.2}}, "400 °C": {"log10_of_the_rate_per_s": {"ωB97M-V": -17.3, "PBE0-D3(BJ)": -14.8, "r²SCAN-D4": -14.4, "ωB97M(2)": -16.5, "CCSD(T)": -16.2}, "spread_across_methods_in_powers_of_ten": 3.0, "in_ωB97M-V": {"set_by": "the products' parting", "ΔH_kJ_per_mol": 456, "log10_of_the_prefactor_of_exp(−ΔH/RT)_per_s": 18.0}}}, "species": [{"species": "Al(NH2)2(NMe2)", "name": "diamido(dimethylamido)aluminium", "formula": "C2H10AlN3", "spin": "singlet", "starts_relaxed": {"by the learned potential": 32, "by DFT, until clearly higher": 1}, "in_PBE0-D3(BJ)": {"bonds_to_the_centre": [{"ligand": "NH2", "count": 2, "distances_Å": {"Al–N": 1.771}, "bond_order": 0.89, "relaxed_force_constant_N_per_m": 384, "ligand's_intrinsic_charge_e": -0.43}, {"ligand": "NMe2", "count": 1, "distances_Å": {"Al–N": 1.775}, "bond_order": 0.83, "relaxed_force_constant_N_per_m": 381, "ligand's_intrinsic_charge_e": -0.42}], "angles_degrees": {"N–Al–N": [120]}, "centre's_charge_e": {"intrinsic": 1.27, "Bader": 2.45}, "dipole_moment_D": 0.41, "highest_filled_level_eV": -5.96, "orbital_gap_eV": 5.48, "zero_point_energy_kJ_per_mol": 349.5, "entropy_at_298_K_J_per_mol_K": 397, "strongest_harmonic_infrared_bands_[cm⁻¹,km/mol]": [[317, 240], [813, 169], [872, 166], [1033, 135], [2970, 219]], "atoms_Å": "Al 0.000 0.000 0.000; N 1.414 0.083 -1.063; H 1.607 0.813 -1.726; H 2.159 -0.592 -1.076; N -0.036 -1.172 1.327; H 0.755 -1.711 1.636; H -0.845 -1.415 1.872; C -2.469 1.241 0.660; N -1.376 1.089 -0.265; C -1.529 1.921 -1.429; H -3.431 0.954 0.211; H -2.571 2.282 1.002; H -2.321 0.622 1.548; H -1.554 2.990 -1.170; H -0.705 1.771 -2.130; H -2.461 1.699 -1.970"}}, {"species": "Al(NH2)(NMe2)", "name": "amido(dimethylamido)aluminium", "formula": "C2H8AlN2", "spin": "doublet", "⟨S²⟩_in_ωB97M-V": 0.751, "starts_relaxed": {"by the learned potential": 32, "by DFT, until clearly higher": 1}, "in_PBE0-D3(BJ)": {"bonds_to_the_centre": [{"ligand": "NH2", "count": 1, "distances_Å": {"Al–N": 1.779}, "bond_order": 0.96, "relaxed_force_constant_N_per_m": 364, "ligand's_intrinsic_charge_e": -0.41}, {"ligand": "NMe2", "count": 1, "distances_Å": {"Al–N": 1.784}, "bond_order": 0.9, "relaxed_force_constant_N_per_m": 360, "ligand's_intrinsic_charge_e": -0.39}], "angles_degrees": {"N–Al–N": [119]}, "centre's_charge_e": {"intrinsic": 0.81, "Bader": 1.64}, "centre's_intrinsic_spin_population": 0.9, "dipole_moment_D": 0.62, "highest_filled_level_eV": -5.54, "orbital_gap_eV": 3.53, "zero_point_energy_kJ_per_mol": 280.7, "entropy_at_298_K_J_per_mol_K": 363, "strongest_harmonic_infrared_bands_[cm⁻¹,km/mol]": [[803, 96], [1019, 125], [1225, 74], [2976, 209], [3007, 99]], "atoms_Å": "Al 0.000 0.000 0.000; N 1.776 -0.043 -0.088; H 2.364 0.578 -0.622; H 2.343 -0.710 0.407; C -0.243 2.228 -1.764; N -0.881 1.241 -0.930; C -2.317 1.370 -0.933; H -0.568 2.146 -2.811; H 0.843 2.115 -1.749; H -0.472 3.250 -1.431; H -2.775 0.610 -0.294; H -2.734 1.251 -1.942; H -2.638 2.353 -0.562"}}, {"species": "NH2", "name": "aminyl radical", "formula": "H2N", "smiles": "[NH2]", "spin": "doublet", "⟨S²⟩_in_ωB97M-V": 0.753}], "run_times": ["search over shapes, conformers and spins, with the learned potential OrbMol-v2, 3 runs (3 to 16 atoms): 13 to 109 s each on 4 vCPUs (AMD EPYC).", "PBE0-D3(BJ) relaxations and vibrations, in the DFT code (16 atoms): 69 s on 8 vCPUs (AMD EPYC).", "single points in four functionals, with PBE0's charges and bond orders, in the DFT code (16 atoms): 50 s on 8 vCPUs (AMD EPYC).", "PBE0-D3(BJ) relaxations and vibrations, in the DFT code, 2 runs (3 to 13 atoms): 11 to 179 s each on 4 vCPUs (AMD EPYC).", "single points in four functionals, with PBE0's charges and bond orders, in the DFT code, 2 runs (3 to 13 atoms): 13 to 80 s each on 4 vCPUs (AMD EPYC).", "CCSD(T) in a triple-zeta basis, and MP2 in a quadruple-zeta one, in the DFT code, 2 runs (13 to 16 atoms): 90 to 116 s each on 16 vCPUs (AMD EPYC).", "CCSD(T) in a triple-zeta basis, and MP2 in a quadruple-zeta one, in the DFT code (3 atoms): 6 s on 4 vCPUs (AMD EPYC).", "PBE0-D3(BJ) single points of the two unrelaxed fragments, in the DFT code (13 atoms): 7 s on 4 vCPUs (AMD EPYC)."]}